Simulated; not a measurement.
{"formula": "Y3Al2Ge2", "space_group": "Immm", "property": "magnetic moments under pressure", "method": {"name": "r²SCAN, from cells of slightly less and more volume with the shape and atoms relaxed, at 0 K", "program": "dft", "known_error": "In our tests of r²SCAN on three strongly magnetic metals, the net moment's fall with pressure was within 12% of the measured one in two of them, but three times too small in YFe₂, and in 29 crystals whose d ln m/d ln V was 1 or more, another meta-GGA found no magnetic order in half, and typically differed by a factor of two in the rest."}, "caution": "The crystal's structure or ground state is in some doubt; see the notes after the results.", "values": {"log_moment_slope_with_log_volume": -3.45, "hydrostatic_bulk_modulus_GPa": 78.5}, "structure": {"cell": {"a": 3.994, "b": 4.277, "c": 18.498}, "sites": [["Y", "2a", 0, 0, 0], ["Y", "4j", 0.5, 0, 0.1867], ["Al", "4i", 0, 0, 0.4326], ["Ge", "4j", 0.5, 0, 0.3497]], "relaxed_in": "r²SCAN", "starting_structure": "a guess, made by putting other elements into a structure that a learned potential had relaxed, and scaling its cell"}, "ground_state": {"method": "r²SCAN", "program": "dft", "energy_above_hull_meV_per_atom": 12, "magnetic_order": "ferromagnetic", "kind_of_order_is_decided_in_this_method": false}, "notes_on_the_results": {"notes": ["With 2% less and more volume (steps of 0.02 in ln V), and the shape and atoms relaxed, in the same magnetic order, the pressure changes by +1.63 and −1.51 GPa, which is a bulk modulus of 78.5 GPa. Each 1% of volume changes a by 0.24%, b by 0.47% and c by 0.30%.", "The integral of the spin density's size, which is 0.09 μB per atom, changes by +6.74% when squeezed and by −7.06% when stretched, so d ln m/d ln V is −3.45. The net moment changes by +0.039 and −0.041 μB per formula unit.", "The remaining notes are on the crystal's structure and ground state.", "The magnetic order is undecided, since the lowest states are too close to rank with confidence. DFT often gives a metal weak moments that the real one lacks, so this one's may not be real."]}, "run_times": {"this_property": ["r²SCAN relaxation in a fixed cell, 6 runs (7 atoms, 640 k-points, spin-polarised): from 20 s to 56 s (both of those: 3 steps) on 16 vCPUs, summing to 3.4 min."]}}